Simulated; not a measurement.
{"step": "SiClF3* → SiClF2* + F*", "face": "C54-TiSi₂(111)", "about": "Part of a network of reactions for the thermal atomic layer deposition of TiSi2 on itself. The slab was cut from the crystal at rev-vdW-DF2's lattice (a = 4.805, b = 8.267, c = 8.541 Å), and is 6.9 Å thick, with its lowest 42% of atoms held and Si outermost. In rev-vdW-DF2 it had the lowest surface energy of 26 endings of 9 low-index faces that aren't polar, each in its smallest cell, at chemical potentials midway between those of the film's equilibria with its two neighbouring solids. In rev-vdW-DF2's tests of this slab with Cl, CO and an adatom, a finer k-mesh than the energies' moved an energy of adsorption by up to 0.01 eV (1.1%), a wider cell (where the site was the same) by 0.006 eV (0.5%), and more held layers by 0.04 eV (3.5%), where the percentages are of those energies' mean size. The film is taken to be this form of the crystal, though it may grow in another, or be amorphous.", "method": "Plane-wave PAW DFT in our DFT code. rev-vdW-DF2 made the structures and vibrations, from starts that learned potentials proposed, and r²SCAN+rVV10, optB88-vdW and RPBE are single points on those structures. optB88-vdW is close kin to rev-vdW-DF2, so their agreement shows little, and RPBE has no dispersion, so it binds large fragments too weakly. A star marks what is adsorbed. Each fragment is alone in its cell on a clean face, where a film that grows is crowded and rough. Energies are electronic, with no zero-point energy unless they say so. The slab is Ti24Si48, with its lowest 30 atoms held, in a cell of 1.36 nm² by 25 Å, with a dipole correction. Its k-mesh is 2×2 shifted for structures and 3×3 for energies, which are extrapolated from a Gaussian smearing of 0.2 eV. Each energy had a search for lower electronic states. rev-vdW-DF2's also tested for a magnet, and the other methods have spin only where it found one. Wavenumbers are with the slab held still, so by the reduced mass the stretch of a bond to one of its atoms is too low, by up to about half where that atom is much the lighter. Reactants and products are each at their lowest found, and apart, from runs that aren't among those timed here. For a metal complex that any cycle doses, a whole silane, H2, O2, O3 and N2O, that is only among the forms in which it lands from the gas. Free molecules and solids were relaxed in rev-vdW-DF2 too, in cells and meshes of their own, and each method has one cutoff for them and the slab. Atoms count as bonded within 1.22 times the sum of their covalent radii plus 0.1 Å, and hollows of different stacking aren't told apart.", "search": "The learned potential PET-MAD began 18 scans and 40 guesses with the bonds half made, and refined the lowest, which it also tried at 24 other places. Another learned potential climbed from 32 copies of the lowest tops. DFT tried 4 of the lowest paths, and a lower one may exist. Moves between sites and conformers are taken to be faster than the step. One calculator jumped between all these structures, which is the likely cause of any warning on its trajectory's energy.", "known_errors": ["Against 15 barriers of small molecules on Ru, Rh, Ir and NiAl, derived from measurements (three are those of functionals that match molecular beams, one of them RPBE), the mean absolute error was 0.41 eV (46% of the mean size) in rev-vdW-DF2, 0.50 (55%) in r²SCAN+rVV10, 0.35 (39%) in optB88-vdW and 0.16 (18%) in RPBE. On average rev-vdW-DF2 put the 7 from the gas 0.56 eV (77%) too low, the 5 splittings on the surface 0.29 eV (31%) too low and the 3 recombinations 0.28 eV (22%) too high. In rev-vdW-DF2, 29 differences between them of over 0.2 eV (0.87 on average) were 58% off, and 86% had the right sign. So rev-vdW-DF2 missed our pass mark (0.2 eV and 25%, with differences under 50% off and 85% right in sign). RPBE met it. Trends between faces are barely tested. No measured case had a halogen, a precursor or a large ligand, or was on Mo or a silicide.", "A random 162 steps were searched again on PET-MAD alone, about three times as hard and from another seed. In rev-vdW-DF2 its top was over 0.1 eV lower (about 14% of a typical barrier) in 24, and that much higher in 11. Only 10 of the lower ones were converged saddles that lead to the products, and those were at most 0.5 eV lower.", "As a test of the program alone, VASP made r²SCAN+rVV10 single points on the same structures for 1099 steps of smaller fragments without spin. Its barriers differed from our DFT code's by a mean 0.004 eV (0.6% of their mean size), and by at most 0.03."], "outcome": "The top is a saddle that was converged on DFT's forces, with a negative curvature along its mode. DFT relaxations from its two sides gave the structures before and after it. Those could stop at 0.05 eV/Å, so either may be a shelf and no true minimum. It's the highest point of a path of several stages, not all of which DFT followed. The reactants are still whole on both sides of this saddle, so it only changes how they're bound. A further search went on from there towards the products, and its top lies 0.07 eV lower in rev-vdW-DF2.", "top_above_the_reactants_eV": {"rev-vdW-DF2": 0.78, "r²SCAN+rVV10": 0.85, "optB88-vdW": 0.8, "RPBE": 1.08, "range": "0.30 eV, 34% of their mean size (0.07 eV without RPBE)"}, "top_above_the_free_molecule_eV": {"rev-vdW-DF2": 0.53, "r²SCAN+rVV10": 0.57, "optB88-vdW": 0.46, "RPBE": 1.2, "range": "0.74 eV, 107% of their mean size (0.11 eV without RPBE)", "signs": "agree"}, "reaction_energy_eV": {"rev-vdW-DF2": -0.21, "r²SCAN+rVV10": -0.06, "optB88-vdW": -0.17, "RPBE": 0.03, "range": "0.24 eV, 204% of their mean size (0.15 eV without RPBE)", "signs": "too near zero to tell"}, "rates": {"about": "By transition-state theory, at kT/h over the highest in free energy of the top and the two sides, with no tunnelling, diffusion or count of equivalent paths. Where two fragments meet, a constant is per site, and is to be multiplied by both coverages. The adsorbate's atoms vibrate harmonically on a rigid slab, with imaginary modes and those under 50 cm⁻¹ raised to that, which understates the entropy of what is loosely bound.", "°C": [200, 300, 400], "forward": {"rev-vdW-DF2_zero_point_change_to_the_top_eV": -0.04, "rev-vdW-DF2_prefactor_over_the_top_at_300_°C_per_s": "3.8e+11", "log10_rate_constant_per_s": {"rev-vdW-DF2": [3.6, 5.0, 6.0], "r²SCAN+rVV10": [2.9, 4.4, 5.5], "optB88-vdW": [3.5, 4.9, 5.9], "RPBE": [0.5, 2.4, 3.8], "range": [3.1, 2.6, 2.2], "range_without_RPBE": [0.7, 0.6, 0.5]}}, "backward": {"rev-vdW-DF2_zero_point_change_to_the_top_eV": 0.01, "rev-vdW-DF2_prefactor_over_the_top_at_300_°C_per_s": "8.0e+11", "log10_rate_constant_per_s": {"rev-vdW-DF2": [1.2, 3.0, 4.3], "r²SCAN+rVV10": [2.1, 3.8, 5.0], "optB88-vdW": [1.4, 3.3, 4.5], "RPBE": [0.7, 2.6, 4.0], "range": [1.4, 1.2, 1.0], "range_without_RPBE": [0.9, 0.8, 0.7]}}, "from_the_gas": {"about": "Of an ideal gas that is trapped at every collision, and then either leaves or takes this step, on 15 sites a nm².", "collisions_per_site_and_s_at_10_Pa": [7400.0, 6700.0, 6200.0], "log10_chance_per_collision": {"rev-vdW-DF2": [-9.9, -8.8, -7.9], "r²SCAN+rVV10": [-10.3, -9.1, -8.2], "optB88-vdW": [-9.2, -8.1, -7.4], "RPBE": [-17.1, -14.7, -13.0], "range": [7.9, 6.6, 5.6], "range_without_RPBE": [1.1, 1.0, 0.8]}}}, "in_rev-vdW-DF2": {"apart": {"SiClF3*": "no bond to the slab", "F*": "F to 1 Si", "SiClF2*": "Si to 1 Si and 1 Ti"}, "along_the_path": {"before": {"eV_against_the_top_on_the_structures_mesh": -0.76, "parting_Si2–F4_Å": 1.58, "bonded": "no bond to the slab"}, "top": {"eV_against_the_top_on_the_structures_mesh": 0.0, "parting_Si2–F4_Å": 1.74, "bonded": "Si to 1 Si; F to 1 Ti"}, "after": {"eV_against_the_top_on_the_structures_mesh": -0.08, "parting_Si2–F4_Å": 1.87, "bonded": "Si to 1 Si; F to 1 Ti"}}, "at_the_top": {"bonds_to_the_slab_Å": {"Si2–Si(s)": [2.54], "F4–Ti(s)": [2.24]}, "own_bonds_Å": {"F1–Si2": 1.64, "Si2–F3": 1.61, "Si2–F4": 1.74, "Si2–Cl5": 2.06}, "bader_charge_e": -0.45, "bader_charges_e": {"F1": -0.85, "Si2": 2.85, "F3": -0.83, "F4": -0.87, "Cl5": -0.75}, "work_function_eV": {"clean": 4.68, "with_it": 5.47}, "d_band_centre_of_the_bonded_atoms_when_clean_eV": 1.13, "largest_move_of_a_slab_atom_Å": 0.26, "wavenumbers_cm-1": "66i 23 41 80 81 123 175 218 282 329 413 469 538 774 834", "structure_Å": "F1 0.00 0.00 2.80; Si2 0.70 1.41 2.34; F3 1.78 1.43 3.53; F4 1.82 2.29 1.35; Cl5 -0.71 2.87 2.70; Si(s) 0.06 0.43 0.07; Ti(s) 1.69 2.33 -0.89"}}, "notes": ["SiClF3* is taken as it lands from the gas, with no full bond from its Si to the slab. A form with one may be much lower, and may be the one in which it lands on another face.", "In RPBE the reactant lies above the free molecule at this structure, so that method's rates here mean little."], "run_times": ["a search for a fragment's poses with the learned potential PET-MAD (77 atoms): 444 s on 16 vCPUs (AMD EPYC).", "a search for a step's saddles with the learned potential PET-MAD, 2 runs (77 atoms): 1,839 to 1,986 s each on 16 vCPUs (AMD EPYC).", "rev-vdW-DF2 search for a saddle and its ends in our DFT code, with the learned potential PET-MAD choosing the steps, 3 runs (77 atoms): 589 to 1,391 s each on 16 vCPUs (AMD EPYC).", "rev-vdW-DF2 relaxation of a slab in our DFT code (72 atoms): 25 s on 16 vCPUs (AMD EPYC).", "rev-vdW-DF2 single point on a slab in our DFT code, with a search for lower electronic states, 3 runs (72 to 77 atoms): 14 to 317 s each on 16 vCPUs (AMD EPYC).", "r²SCAN+rVV10 single point on a slab in our DFT code, with a search for lower electronic states, 2 runs (72 to 77 atoms): 85 to 172 s each on 16 vCPUs (AMD EPYC).", "optB88-vdW single point on a slab in our DFT code, with a search for lower electronic states, 2 runs (72 to 77 atoms): 27 to 59 s each on 16 vCPUs (AMD EPYC).", "RPBE single point on a slab in our DFT code, with a search for lower electronic states, 2 runs (72 to 77 atoms): 19 to 39 s each on 16 vCPUs (AMD EPYC).", "searches for saddles and their ends with a learned potential, and not DFT (77 atoms): 25 s on one shared H100.", "rev-vdW-DF2 force constants of an adsorbate by finite differences in our DFT code (77 atoms): 527 s on 16 vCPUs (AMD EPYC)."]}